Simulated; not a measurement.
{"stack_from_the_bottom_up": "Rh(111) | about 12 Cl atoms per nm² | Rh(111)", "subject": "The electrical resistance and the adhesion of a join that holds foreign atoms, such as an etch, a precursor or the air leaves, as at the floor of a via in a chip's wiring.", "series": ["Conductors on both sides of about 12 Cl atoms per nm² (what changes is the conductor)", "Cl between two crystals of Rh(111) (what changes is its amount)", "About 12 foreign atoms per nm² between two crystals of Rh(111) (what changes is their element)"], "method": {"structure": "Plane-wave PAW r²SCAN in our DFT code, at 0 K, with a smooth cutoff centred on 450 eV and no spin–orbit coupling. The slab has 97 atoms and 56 Å², with vacuum beyond it and a dipole correction. Its crystals share one plane lattice, at which each bulk was relaxed along the normal. Each lead's outer planes keep that bulk's spacing, and the upper ones move as one block. The rest was relaxed with 16 k-points in the plane and 0.2 eV of Gaussian smearing, without spin.", "search": "The learned potentials PET-MAD-XS and PET-MAD proposed forms, in 765 relaxations and short anneals. Those varied each crystal's translation and twin, the foreign atoms' places, and the number of each lead's atoms at its face (by whole formula units), which come from or go to its bulk. 4 of 4 independent searches ended within 0.01 J/m² of PET-MAD's lowest. r²SCAN relaxed 14 forms, and the lowest that kept both leads' crystals whole is given. The faces, their orientation and the repeat were chosen, and the foreign atoms were kept at the join and from forming a gas's molecules, so their loss wasn't tried.", "resistance": "Landauer transmission at zero bias between two semi-infinite perfect crystals, from plane-wave PAW DFT in our DFT code, in r²SCAN, PBEsol and LAK (the meta-GGA of Lebeda, Aschebrock and Kümmel), all on one structure. The junction's potential comes from a slab of 187 atoms, with about 15 Å or more of each crystal, k-points that span 38 Å or more, a Gaussian smearing of 0.1 eV and no search for lower electronic states. Each crystal's potential comes from a bulk run of its own. The plane waves fade out smoothly around 450 eV in r²SCAN, 390 eV in PBEsol and 570 eV in LAK. The conductance per area, G, is averaged over the electrons' energies at 300 K, with the atoms at rest, and is summed over 487 inequivalent k-points in r²SCAN, which the program refined. With G₁ and G₂ the perfect crystals' ballistic conductances, the specific resistance is 1/G − (1/G₁ + 1/G₂)/2, a formula that takes the arriving electrons' directions to be randomised. 1 fΩ m² is 10⁻¹⁵ Ω m².", "adhesion": "The work of separation is the least that was found for a cut at the join, with the foreign atoms free to take any place on either face, so a fast crack may need more. The leads' atoms only relax after each such move, though that can rebuild a face. None comes from or goes to the bulk on parting, so the faces keep any vacancies of the join. The potentials relaxed 692 partings, and r²SCAN their best 5. Those came from two independent searches, whose works agreed within 0.01 J/m². They tried other places for the foreign atoms only in cuts that ran among them or within about a plane of the nearest, though then from any depth, and only relaxed the other cuts. Each half keeps the stack's plane lattice, and was shaken and relaxed by r²SCAN, with no other search for reconstructions. The energies are single points with 28 k-points and 0.15 eV of smearing, extrapolated to none, each with a search for lower electronic states, which tries other magnetic orders in r²SCAN only. PBEsol and RPBE use r²SCAN's structures, scaled evenly to their own mean volume of the two leads."}, "checks_and_errors": {"resistance": "This method missed its lab check. On sharp joins of 27 pairs of elemental metals, the main method differed from the resistances measured in cold, mostly sputtered multilayers by a factor of 1.8 on average, with 16 too high, and several off by over threefold. A magnet counted by a quarter of the sum of its two spins' resistances. Without the 4 pairs that mix most in those samples the mean factor was 1.6. Where two pairs' measurements differ by over 75%, it ordered them rightly 83% of the time. Through a layer of h-BN it was many orders of magnitude under the one measurement, whose transferred sheet may not have been in clean contact. We found no usable measurement for a conducting liner, a residue or a compound's join. As a second code, SIESTA with TBtrans repeated 88 of our smaller junctions in PBEsol, on the same structures and by the same formula. Of those, 53 had a liner or residue, and 81 were drawn at random. It gave no result on 2 more. It hadn't finished 2 more. Our DFT code's whole resistance differed from SIESTA's by a median 1.9%, and by at most 17%.", "adhesion": "Works of adhesion missed our lab check, on 12 similar pairs, nearly all with Cu. Clean cells at 0 K differed from the measurements, most of which were made hot, by 99% of their size on average (10 too high).", "our_tests_of_these_stacks": "In 12 stacks, longer leads with refined k-points moved the resistance by under 4%, but by 9% through graphene. In eight, denser k-points moved the work by under 1%. The structure is far less sure. Nearly tied forms have differed twofold in resistance. In ten such joins a repeat of 1.6 to 2 times the area, with nearly the same amount, changed the resistance by a median 11% and by up to 33%. It changed the work by a median 11% and by up to 43%, except that the weakest join's doubled. Those changes include any misses of the searches. In 12 drawn at random, a search of twice the effort from another seed ended over 0.01 J/m² lower twice and higher twice, by up to 0.09 J/m² (about 4% of a typical work). ", "limits": "A join with foreign atoms is in the lowest form that was found with the conductors' faces free to rearrange, and not as a process would leave it. Leads of one conductor are aligned or twinned, so their clean join has no ordinary grain boundary and little or no resistance, whereas two conductors' has its own. The repeat is too small for wide islands. Semilocal functionals can make an oxide or a halide conduct too well."}, "layers_in_r²SCAN": {"lower Rh": {"crystal": "fcc", "surface_cells": 9, "principal_strains_in_the_plane_percent": [0.0, 0.0], "strain_along_the_normal_percent": 0.0}, "Cl": {"atoms": {"Cl": 7}, "atoms_per_nm2": 12.4, "range_of_their_heights_A": 2.9}, "upper Rh": {"crystal": "fcc", "surface_cells": 9, "principal_strains_in_the_plane_percent": [0.0, 0.0], "strain_along_the_normal_percent": 0.0, "least_angle_between_its_closest_rows_and_those_of_the_crystal_below_deg": 0, "orientation": "the lower lead's, turned by 180° about the normal"}, "the_conductor's_atoms_at_the_join_beyond_two_perfect_faces": 0}, "resistance": {"by_method": {"r²SCAN": {"specific_resistance_fOhm_m2": 50.7, "conductance_per_fOhm_m2": 0.01956, "perfect_crystal's_ballistic_conductance_per_fOhm_m2": 2.21, "percent_of_channels_reflected": 99.1, "program's_estimate_of_the_k_sum's_error_in_the_conductance_percent": 1.0}, "PBEsol": {"specific_resistance_fOhm_m2": 37.3, "conductance_per_fOhm_m2": 0.02647, "perfect_crystal's_ballistic_conductance_per_fOhm_m2": 2.2, "percent_of_channels_reflected": 98.8, "program's_estimate_of_the_k_sum's_error_in_the_conductance_percent": 1.0}, "LAK": {"specific_resistance_fOhm_m2": 57.8, "conductance_per_fOhm_m2": 0.01716, "perfect_crystal's_ballistic_conductance_per_fOhm_m2": 2.24, "percent_of_channels_reflected": 99.2, "program's_estimate_of_the_k_sum's_error_in_the_conductance_percent": 1.0}}, "range_across_methods_as_percent_of_their_mean": 42.2, "what_it_adds_to_a_via_of_10_by_10_nm_in_r²SCAN_ohm": 507}, "adhesion": {"the weakest cut": {"work_of_separation_J_m2": {"r²SCAN": 0.05, "PBEsol": 0.03, "RPBE": -0.04}, "Cl_atoms_on_each_half": {"lower": 3, "upper": 4}, "outer_layers_of_each_relaxed_half_ending_at_its_face": {"lower": "9 Rh / 9 Rh / 3 Cl", "upper": "9 Rh / 9 Rh / 4 Cl"}, "work_functions_of_the_parted_faces_in_r²SCAN_eV": {"lower half": 5.17, "upper half": 5.72}}}, "other_low_forms": [{"r²SCAN_energy_over_the_given_form_J_m2": 0.003, "r²SCAN_specific_resistance_fOhm_m2": 58.8, "doubts": ["Some of these results are doubtful; see the notes after them."], "notes_on_the_results": {"doubts": ["In r²SCAN: under 1% of the channels pass, so this is tunnelling, for which the method gives only trends and orders of magnitude."]}}, {"r²SCAN_energy_over_the_given_form_J_m2": 0.007, "r²SCAN_specific_resistance_fOhm_m2": 55.0, "doubts": ["Some of these results are doubtful; see the notes after them."], "notes_on_the_results": {"doubts": ["In r²SCAN: under 1% of the channels pass, so this is tunnelling, for which the method gives only trends and orders of magnitude."]}}], "with_copper_for_comparison": {"Cu(111) | about 12 Cl atoms per nm² | Cu(111)": {"specific_resistance_fOhm_m2": {"r²SCAN": 182, "PBEsol": 129, "LAK": 200}, "work_of_separation_J_m2": {"r²SCAN": 0.04, "PBEsol": 0.02, "RPBE": -0.03}}}, "bonds_and_charges_in_r²SCAN": {"Cl": {"its_atoms": {"Cl": {"atoms": 7, "mean_bader_charge_e": -0.41, "mean_hirshfeld_moment_muB": 0.0}}, "their_neighbours": {"Cl-Cl": {"shortest_A": 3.39}, "Cl-Rh": {"shortest_A": 2.35, "within_2.93_A": {"for_each_atom": 2.6, "mean_A": 2.43}}}, "the_leads'_atoms_that_it_touches_beyond_that_range": {"Rh": {"atoms": 18, "mean_bader_charge_e": 0.13, "mean_hirshfeld_moment_muB": -0.01}}}, "the leads' deeper relaxed planes": {"lower Rh": {"Rh": {"atoms": 18, "mean_bader_charge_e": 0.02, "mean_hirshfeld_moment_muB": -0.05}}, "upper Rh": {"Rh": {"atoms": 18, "mean_bader_charge_e": 0.01, "mean_hirshfeld_moment_muB": -0.04}}}, "net_bader_charge_e_per_nm2": {"Cl": -5.0}}, "notes": ["From the bottom up, the repeat's layers of atoms around the Cl are 9 Rh / 9 Rh / 3 Cl / 4 Cl / 9 Rh / 9 Rh, with 2.2, 1.9, 2.8, 2.0 and 2.2 Å between their mean heights. One plane there is crossed by no bond of under 3.09 Å between the leads' atoms.", "A small or negative work, as in r²SCAN, PBEsol and RPBE, is unsure, since these methods have no long-range dispersion and only r²SCAN relaxed the gap. A negative one can mean that the rearranged halves lie lower, or that the faces repel at that gap in that method.", "In r²SCAN and LAK: under 1% of the channels pass, so this is tunnelling, for which the method gives only trends and orders of magnitude.", "r²SCAN found moments of up to 0.4 μB in the stack, 0.4 μB in the lower half and 0.4 μB in the upper half, counting the slab's far faces. The other methods' single points lost them, so those moments may be an artefact of r²SCAN."], "structure": {"about": "The relaxed slab. Its first 18 atoms and its next 18 are perfect crystal, which the lower and the upper lead continue.", "cell_A": [[8.0623, 0.0, 0.0], [-4.0312, 6.9822, 0.0], [0.0, 0.0, 39.0]], "atoms_A": [["Rh", 2.687, 3.103, 8.694], ["Rh", 1.344, 5.431, 8.694], ["Rh", 4.031, 0.776, 8.694], ["Rh", 5.375, 3.103, 8.694], ["Rh", 4.031, 5.431, 8.694], ["Rh", 6.719, 0.776, 8.694], ["Rh", 0.0, 3.103, 8.694], ["Rh", -1.344, 5.431, 8.694], ["Rh", 1.344, 0.776, 8.694], ["Rh", 1.344, 3.879, 6.5], ["Rh", 0.0, 6.206, 6.5], ["Rh", 2.687, 1.552, 6.5], ["Rh", 4.031, 3.879, 6.5], ["Rh", 2.687, 6.206, 6.5], ["Rh", 5.375, 1.552, 6.5], ["Rh", -1.344, 3.879, 6.5], ["Rh", -2.687, 6.206, 6.5], ["Rh", 0.0, 1.552, 6.5], ["Rh", 2.692, 3.093, 28.384], ["Rh", 4.036, 0.766, 28.384], ["Rh", 1.348, 5.421, 28.384], ["Rh", 0.005, 3.093, 28.384], ["Rh", 1.348, 0.766, 28.384], ["Rh", -1.339, 5.421, 28.384], ["Rh", 5.379, 3.093, 28.384], ["Rh", 6.723, 0.766, 28.384], ["Rh", 4.036, 5.421, 28.384], ["Rh", 1.348, 3.869, 30.578], ["Rh", 2.692, 1.542, 30.578], ["Rh", 0.005, 6.196, 30.578], ["Rh", -1.339, 3.869, 30.578], ["Rh", 0.005, 1.542, 30.578], ["Rh", -2.683, 6.196, 30.578], ["Rh", 4.036, 3.869, 30.578], ["Rh", 5.379, 1.542, 30.578], ["Rh", 2.692, 6.196, 30.578], ["Rh", 6.718, 0.76, 15.225], ["Rh", 5.36, 3.113, 15.223], ["Rh", 4.046, 5.439, 15.226], ["Rh", 1.329, 0.785, 15.226], ["Rh", 0.012, 3.112, 15.226], ["Rh", -1.343, 5.417, 15.225], ["Rh", 4.047, 0.784, 15.223], ["Rh", 2.686, 3.087, 15.223], ["Rh", 1.33, 5.437, 15.226], ["Rh", 5.364, 1.546, 13.071], ["Rh", 4.042, 3.873, 13.071], ["Rh", 2.687, 6.221, 13.071], ["Rh", 0.012, 1.545, 13.073], ["Rh", -1.344, 3.894, 13.07], ["Rh", -2.699, 6.2, 13.073], ["Rh", 2.688, 1.565, 13.069], ["Rh", 1.332, 3.872, 13.072], ["Rh", 0.012, 6.2, 13.072], ["Rh", 4.031, 2.326, 10.881], ["Rh", 2.686, 4.655, 10.844], ["Rh", 5.376, -0.001, 10.881], ["Rh", -1.343, 2.328, 10.844], ["Rh", -2.687, 4.654, 10.881], ["Rh", 0.0, -0.001, 10.881], ["Rh", 1.344, 2.326, 10.881], ["Rh", -0.001, 4.654, 10.881], ["Rh", 2.687, -0.001, 10.844], ["Rh", 6.715, 0.731, 21.848], ["Rh", 4.07, 5.431, 21.848], ["Rh", 5.401, 3.076, 21.883], ["Rh", 4.009, 0.757, 21.882], ["Rh", 1.358, 5.405, 21.829], ["Rh", 2.697, 3.123, 21.882], ["Rh", 1.323, 0.792, 21.848], ["Rh", -1.329, 5.438, 21.828], ["Rh", -0.016, 3.092, 21.829], ["Rh", 5.384, 1.539, 24.035], ["Rh", 2.702, 6.185, 24.004], ["Rh", 4.036, 3.876, 24.036], ["Rh", 2.688, 1.541, 24.035], ["Rh", 0.001, 6.195, 23.976], ["Rh", 1.347, 3.874, 23.977], ["Rh", -0.011, 1.538, 24.005], ["Rh", -2.678, 6.213, 24.005], ["Rh", -1.335, 3.868, 23.975], ["Rh", 4.036, 2.317, 26.217], ["Rh", 5.378, -0.004, 26.223], ["Rh", 2.684, 4.645, 26.196], ["Rh", 1.353, 2.315, 26.221], ["Rh", -1.336, 6.965, 26.197], ["Rh", 0.004, 4.645, 26.22], ["Rh", -1.334, 2.322, 26.196], ["Rh", -4.026, 6.971, 26.193], ["Rh", -2.687, 4.642, 26.222], ["Cl", 2.709, 0.021, 17.091], ["Cl", 4.036, 2.322, 19.994], ["Cl", 6.692, 2.339, 17.091], ["Cl", 2.693, 4.628, 17.091], ["Cl", -2.581, 5.389, 19.834], ["Cl", 1.933, 6.517, 19.834], ["Cl", 0.658, 2.04, 19.833]]}, "run_times": ["r²SCAN relaxation of a bulk crystal, in our DFT code (1 atoms): 4 s on 8 vCPUs (AMD EPYC).", "r²SCAN relaxation of the bulk crystals on their common plane lattice, in our DFT code (1 atoms): 7 s on 8 vCPUs (AMD EPYC).", "search for the stack's forms with the learned potentials PET-MAD-XS and PET-MAD, 4 runs (97 atoms): 696 to 860 s each on 16 vCPUs (AMD EPYC).", "r²SCAN relaxation of the stack, in our DFT code, 14 runs (96 to 99 atoms): 12 to 20 s each on one H200.", "r²SCAN single point of a strained bulk crystal, in our DFT code (1 atoms): 16 s on 8 vCPUs (AMD EPYC).", "r²SCAN single point, in our DFT code, 5 runs (48 to 97 atoms): 50 to 132 s each on one H200.", "search for the weakest cut with the learned potentials PET-MAD-XS and PET-MAD, 2 runs (97 atoms): 116 to 153 s each on 16 vCPUs (AMD EPYC).", "r²SCAN relaxation of one of the parted halves, in our DFT code, 10 runs (47 to 50 atoms): 8 to 13 s each on one H200.", "PBEsol relaxation of a bulk crystal, in our DFT code (1 atoms): 9 s on 8 vCPUs (AMD EPYC).", "PBEsol single point, in our DFT code, 3 runs (48 to 97 atoms): 12 to 18 s each on one H200.", "RPBE relaxation of a bulk crystal, in our DFT code (1 atoms): 6 s on 8 vCPUs (AMD EPYC).", "RPBE single point, in our DFT code, 3 runs (48 to 97 atoms): 15 to 35 s each on one H200.", "r²SCAN transmission in our DFT code, 6 runs (187 atoms): 81 to 227 s each on one H200.", "PBEsol transmission in our DFT code, 2 runs (187 atoms): 72 to 195 s each on one H200.", "LAK transmission in our DFT code, 2 runs (187 atoms): 107 to 227 s each on one H200."]}